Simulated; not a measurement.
{"formula": "Ca2TiO4", "space_group": "Pnma", "property": "vacancy", "of": {"defect": "Ca vacancy", "site": ["Ca", "4a", 0, 0, 0], "charge": 0}, "method": {"name": "r²SCAN supercell, relaxed in a fixed cell", "program": "dft", "known_error": "In 25 pure metals the vacancy's energy was 0.3 eV from the measured one on average and up to 1.1 eV off, and five vacancies other than O's in compounds with a gap were 0.2 to 1.1 eV too low; no alloy or metallic compound was checked, and of magnetic compounds only two oxides, whose O vacancies were 0.3 and 0.9 eV too high."}, "notes": ["It is in a supercell of 112 atoms that repeats every 12.7 Å.", "In the compound the chemical potential of Ca is at most its element's, and wherever it is lower, the vacancy costs less by as much.", "Only the neutral defect was calculated, though in a crystal with a gap a charged one may cost less.", "An element's sites are numbered in the order in which the structure lists them.", "The remaining notes are on the crystal's structure and ground state.", "In a wide-gap oxide of Ti, V, Nb, Ta, Mo or W, the gap in r²SCAN is typically 0 to 15% below the measured edge of absorption, by our tests."], "caution": "Some of these results are doubtful; see the notes after them.", "values": {"formation_energy_with_its_atom_put_in_its_element_eV": 10.37, "the_same_with_no_atom_moved_eV": 10.99, "element_as": "fcc Ca (space group Fm-3m)", "change_of_net_moment_muB": 2.0}, "structure": {"cell": {"a": 11.356, "b": 6.754, "c": 5.39}, "sites": [["Ca", "4a", 0, 0, 0], ["Ca", "4c", 0.2223, 0.25, 0.4929], ["Ti", "4c", 0.4038, 0.25, 0.9351], ["O", "4c", 0.0479, 0.25, 0.7152], ["O", "4c", 0.4071, 0.25, 0.2755], ["O", "8d", 0.1633, 0.5397, 0.2802]], "relaxed_in": "r²SCAN", "starting_structure": "a guess, made by putting other elements into another crystal's structure, and relaxing or resizing it with learned potentials"}, "ground_state": {"method": "r²SCAN", "program": "dft", "energy_above_hull_meV_per_atom": 0, "magnetic_order": "none"}, "notes_on_the_results": {"notes": ["Of the sites that DFT relaxed, the cheapest is Ca1.", "Relaxing moves the nearest atoms: 6 O by 0.09 to 0.23 Å outwards.", "The crystal's gap in r²SCAN is 4.76 eV, and the vacancy leaves 2.0 empty states in it, about 0.4 eV above the valence band.", "Many real oxides, nitrides and halides trap a hole on one or two anions beside a cation's vacancy, and a functional without exact exchange tends to spread it. So such a vacancy's empty levels may lie much deeper in the gap, and nothing here shows that it is a shallow acceptor.", "A learned potential (PET-OMat) gave DFT its first guesses, and found no other low minimum by pushing the atoms around this vacancy. Four further starting structures for DFT, on one of the sites, had a new bond between two of the vacancy's anions. Those gave no clearly lower form. Also relaxed: Ca1 from a starting structure with bonded anions, 0.10 eV higher (its largest move is O's 1.26 Å, its shortest new contact is O–O at 1.48 Å and its highest filled level lies about 0.4 eV above the valence band); Ca1 from a starting structure with bonded anions, 0.73 eV higher (its largest move is O's 1.66 Å, its shortest new contact is O–O at 1.48 Å and its highest filled level lies about 0.6 eV above the valence band); Ca1 from a starting structure with bonded anions, 0.81 eV higher (its largest move is O's 1.31 Å, its shortest new contact is O–O at 1.48 Å and its highest filled level lies about 0.6 eV above the valence band); Ca1 from a starting structure with bonded anions, 0.86 eV higher; Ca2, 1.10 eV higher."]}, "run_times": {"this_property": ["The learned potential PET-OMat, relaxations of a supercell with a vacancy (111 atoms, 2 defect positions): 88 s on 16 vCPUs (AMD EPYC).", "r²SCAN relaxation in a fixed cell, 11 runs (4 k-points): from 23 s (112 atoms, 5 steps) to 2.0 min (111 atoms, spin-polarised, 11 steps) on 16 vCPUs (AMD EPYC), summing to 12 min.", "r²SCAN single point, 24 runs (111 atoms): from 39 s (4 k-points, spin-polarised) to 2.0 min (16 k-points, spin-polarised) on 16 vCPUs (AMD EPYC), summing to 25 min.", "r²SCAN single point, 2 runs (28 atoms): 14 s (16 k-points) and 24 s (64 k-points) on 4 vCPUs (AMD EPYC).", "Together these used 10 vCPU-hours.", "Its runs, timed or not, include those on the perfect crystal, but not any shared ones behind its element's energy."]}}